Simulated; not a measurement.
{"formula": "HgCdO2", "space_group": "C2/m", "property": "surface energy and band edges", "of": {"face": "(1 1 -1)", "termination": "O, with HgCd at 0.52 Å beneath it as cut"}, "method": {"name": "r²SCAN on a slab, with HSE06 for the band edges that are marked so", "program": "dft", "known_error": "In our tests on ten faces, ionisation energies were on average 0.4 eV off in HSE06 and 0.8 in r²SCAN, and up to 1.1 and 1.7 too low (MgO), and seven faces' affinities 0.3 and 0.4 eV off on average, and up to 0.9 and 1.2; the surface energy is untested."}, "notes": ["The band edges are the crystal's own, and leave out the face's states in the gap.", "The cut breaks 8.7 Cd–O (2.31 Å) bonds per nm², for the two new faces together.", "The slab is bare and stoichiometric. A learned potential (PET-OMat) chose its cut and starting positions, from which r²SCAN relaxed it, with its middle held. A reconstruction may have been missed.", "The values leave out spin–orbit coupling.", "The remaining notes are on the crystal's structure and ground state.", "The gap of an oxide of Zn, Cd, In or tetravalent Sn in r²SCAN is often half the real one."], "structure": {"cell": {"a": 6.043, "b": 3.476, "c": 6.297, "beta": 101.27}, "sites": [["Hg", "2a", 0, 0, 0], ["Cd", "2d", 0, 0.5, 0.5], ["O", "4i", 0.129, 0, 0.3139]], "relaxed_in": "r²SCAN", "starting_structure": "a calculated one from the Materials Project", "slab": {"atoms": 32, "thickness_A": 22.5, "surface_cell": {"a": 3.49, "b": 6.66, "gamma": 84.1}}}, "values": {"surface_energy_J_per_m2": 0.42, "ionisation_energy_eV": 5.52, "electron_affinity_eV": 4.57, "ionisation_energy_hse06_eV": 6.15, "electron_affinity_hse06_eV": 4.22, "gap_at_face_eV": 0.75, "filled_surface_states_above_valence_top_eV": 0.2, "tensile_surface_stress_averaged_over_directions_N_per_m": 0.5, "outer_atoms_move_out_from_slab_middle_A": {"O": -0.14}}, "ground_state": {"method": "r²SCAN", "program": "dft", "energy_above_hull_meV_per_atom": 0, "magnetic_order": "none"}, "run_times": {"this_property": ["The learned potential PET-OMat, screening and relaxations of candidate slabs, 3 runs (at most 128 atoms): from 30 s (1 face) to 4.9 min (15 faces) on 16 vCPUs, summing to 6.3 min.", "r²SCAN relaxation in a fixed cell, 6 runs (cell with vacuum): from 43 s (24 atoms, 28 k-points, 4 steps) to 1.8 min (28 atoms, 16 k-points, 4 steps) on 16 vCPUs, summing to 7.5 min.", "r²SCAN single point, 6 runs (cell with vacuum): from 21 s (28 atoms, 25 k-points) to 61 s (32 atoms, 45 k-points) on 16 vCPUs, summing to 4.5 min.", "r²SCAN single point, 6 runs: from 14 s (4 atoms, 540 k-points) to 48 s (28 atoms, 9 k-points, cell with vacuum) on 4 vCPUs, summing to 2.9 min.", "r²SCAN single point with band energies, 3 runs (cell with vacuum): from 64 s (32 atoms, 45 k-points, bands at 28 k-points) to 1.9 min (40 atoms, 25 k-points, bands at 20 k-points) on 16 vCPUs (Intel Xeon), summing to 4.7 min.", "r²SCAN single point with band energies, 2 runs (4 atoms, bands at 1 k-point): 6 s (240 k-points) and 6 s (288 k-points) on 4 vCPUs (Intel Xeon).", "HSE06 single point with band energies (4 atoms, 240 k-points, bands at 1 k-point): 42 s on 16 vCPUs (Intel Xeon).", "HSE06 single point, 3 runs (cell with vacuum): from 5.2 min (24 atoms, 15 k-points) to 7.9 min (28 atoms, 9 k-points) on 16 vCPUs (Intel Xeon), summing to 20 min.", "Together these used 12 vCPU-hours.", "These runs were for 3 cuts of its faces together."]}}